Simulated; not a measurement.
{"formula": "NaCuAlF6", "space_group": "P-31c", "property": "magnetic ground state among collinear orders", "method": {"name": "r²SCAN", "program": "dft", "known_error": "On insulators without a U in our tests, it told rightly whether a magnet has a net moment or is an antiferromagnet in 124 of 135, missed measured ordered moments by 0.4 μB on average, and gave an order to 9 of 22 that really have none. Its competing phases and elements may have used any of our builds. Put on one zero, their energies agreed within 0.13 meV per atom in nine of ten, but about one magnetic run in fifty ended in another state."}, "notes": ["The moments are spins alone, and a site's is that within a sphere whose radius is about 0.4 of its atom's shortest bond."], "caution": "Some of these results are doubtful; see the notes after them.", "values": {"magnetic_order": "ferromagnetic", "kind_of_order_is_decided_in_this_method": false, "net_moment_μB_per_formula_unit": 1.0, "magnetisation_T": 0.11, "site_moments_μB": {"Cu": 0.79, "F": [0.06, 0.02]}}, "structure": {"cell": {"a": 5.092, "c": 9.593}, "sites": [["Na", "2b", 0, 0, 0], ["Cu", "2c", "1/3", "2/3", 0.25], ["Al", "2d", "2/3", "1/3", 0.25], ["F", "12i", 0.031, 0.3796, 0.644]], "relaxed_in": "r²SCAN", "starting_structure": "a calculated one from the Alexandria database"}, "ground_state": {"method": "r²SCAN", "program": "dft", "energy_above_hull_meV_per_atom": 25}, "notes_on_the_results": {"notes": ["The lowest orders that were compared lie within 1 meV per magnetic atom of each other, so in this method the crystal would order only below about 10 K, if at all, unless other pairs of spins couple more strongly.", "The magnetic order is undecided, since the lowest states are too close to rank with confidence. One of them has opposed spins and no net moment, and the values are for another.", "This is the lowest state found from 15 collinear starts. With the two compared states relaxed and with the full k-points, the best other state, in which the share of Cu–Cu pairs that are opposed is all at 5.00 Å, half at 5.14 Å and none at 5.56 Å, lies within 0.1 meV per Cu of it.", "Parallel spins gain 271 meV per Cu on leaving the crystal's symmetry, under which the electrons share a degenerate level's orbitals equally. That comes from filling some of those orbitals rather than others, together with the distortion, and mostly from the filling if the atoms hardly move.", "A distortion to a lower symmetry strains the crystal by up to 2.1% and shifts atoms by up to 0.08 Å, which is averaged out in the structure that is given. Before that averaging, Cu has 6 F (2 at 1.90, 2 at 2.07 and 2 at 2.10 Å).", "Without a U, the gap in r²SCAN of a compound with moments on an open d shell can be several times too narrow."]}}